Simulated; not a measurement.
{"formula": "La2Pd3PtAl2", "space_group": "P3m1", "property": "relaxed structure and formation energy", "method": {"name": "r²SCAN", "program": "dft", "known_error": "On alloys and other crystals with few anions or none in our tests, it missed measured formation enthalpies by 0.05 eV per atom and volumes by 1.5% on average. Its competing phases and elements may have used any of our builds. Put on one zero, their energies agreed within 0.13 meV per atom in nine of ten, but about one magnetic run in fifty ended in another state."}, "notes": ["A learned potential took the relaxation's first steps, and DFT finished it. No distortion of lower symmetry was looked for, except any that an order of spins or orbitals brings, so the crystal may be unstable against one.", "The values with spin–orbit coupling rest on a further run, with no atom moved. All the others leave it out.", "The hull is built from a list of measured and predicted phases of these elements, in the same method. Most of those were relaxed by a learned potential and then loosely by DFT, which in a few left the potential's cell as it was.", "In our tests the cohesive energies of 22 transition metals missed by 0.4 eV per atom on average, and a compound carries its elements' errors in proportion.", "The states at the Fermi level are averaged over about 0.1 eV.", "A label such as La1 counts that element's sites, in the structure's order.", "The formation energy is relative to double hcp La, fcc Pd (ferromagnetic in r²SCAN, unlike the real metal; the moments lower that metal by about 10 meV per Pd atom), fcc Pt and fcc Al.", "Our list of phases has no other structure of this formula, so none was compared."], "values": {"formation_energy_eV_per_atom": -0.988, "energy_above_hull_meV_per_atom": 17, "cohesive_energy_eV_per_atom": 5.12, "band_gap_eV": 0.0, "states_at_fermi_level_per_eV_per_atom": 0.49, "unenhanced_sommerfeld_coefficient_mJ_per_K2_per_mol_of_atoms": 1.16, "density_g_per_cm3": 8.44, "volume_Å3_per_atom": 20.81, "magnetic_order": "none", "formation_energy_with_spin_orbit_eV_per_atom": -0.98, "band_gap_with_spin_orbit_eV": 0.0, "states_at_fermi_level_with_spin_orbit_per_eV_per_atom": 0.49, "dimensions_of_bonding": 3, "is_polar": true, "nearest_neighbours_Å": {"Pt–Al": 2.6, "Pd–Al": 2.61, "La–Pd": 3.09, "La–Pt": 3.1}, "neighbours": {"La1": "3 Pt at 3.12 Å, 5 Pd (1 at 3.16, 1 at 3.18 and 3 at 3.20 Å) and 6 Al (3 at 3.49 and 3 at 3.59 Å)", "La2": "7 Pd (4 at 3.09 and 3 at 3.14 Å), 1 Pt at 3.10 Å and 6 Al (3 at 3.56 and 3 at 3.58 Å)", "Pd1": "3 Al at 2.65 Å, 3 Pt at 2.87 Å and 4 La (3 at 3.09 and 1 at 3.16 Å)", "Pd2 and Pd3": "3 Al at 2.61 to 2.62 Å, 3 Pd at 2.82 Å and 4 La at 3.09 to 3.20 Å", "Pt": "3 Al at 2.60 Å, 3 Pd at 2.87 Å and 4 La (1 at 3.10 and 3 at 3.12 Å)", "Al1": "3 Pt at 2.60 Å, 3 Pd at 2.65 Å and 6 La (3 at 3.49 and 3 at 3.58 Å) [distorted icosahedron]", "Al2": "6 Pd (3 at 2.61 and 3 at 2.62 Å) and 6 La (3 at 3.56 and 3 at 3.59 Å) [distorted icosahedron]"}, "lowest_mixture_of_other_formulas": [{"formula": "LaPd3Al2", "space_group": "Pnma", "share_of_atoms": 0.75, "formation_energy_eV_per_atom": -0.915, "structure_is_from": "OQMD"}, {"formula": "LaPt", "space_group": "Cmcm", "share_of_atoms": 0.25, "formation_energy_eV_per_atom": -1.273, "structure_is_from": "the Materials Project"}], "energy_above_that_mixture_meV_per_atom": 17}, "structure": {"cell": {"a": 4.395, "c": 9.952}, "sites": [["La", "1a", 0, 0, 0], ["La", "1b", "1/3", "2/3", 0.4942], ["Pd", "1a", 0, 0, 0.3172], ["Pd", "1a", 0, 0, 0.6808], ["Pd", "1b", "1/3", "2/3", 0.8048], ["Pt", "1b", "1/3", "2/3", 0.1828], ["Al", "1c", "2/3", "1/3", 0.2404], ["Al", "1c", "2/3", "1/3", 0.7454]], "relaxed_in": "r²SCAN", "before_relaxation": {"source": "a calculated one from the Open Quantum Materials Database", "space_group": "P3m1", "cell": {"a": 4.424, "c": 9.807}, "sites": [["La", "1a", 0, 0, 0], ["La", "1b", "1/3", "2/3", 0.4958], ["Pd", "1a", 0, 0, 0.3218], ["Pd", "1a", 0, 0, 0.6775], ["Pd", "1b", "1/3", "2/3", 0.8115], ["Pt", "1b", "1/3", "2/3", 0.1808], ["Al", "1c", "2/3", "1/3", 0.2409], ["Al", "1c", "2/3", "1/3", 0.7462]]}}, "notes_on_the_results": {"notes": ["No lower state came from starting with parallel or opposed spins."]}, "run_times": {"relaxation_and_ground_state": ["The learned potential PET-MAD, first guess at the structure, which DFT may not use (8 atoms): 13 s on 4 vCPUs (Intel Xeon).", "r²SCAN single point, 8 runs (8 atoms): from 9 s (243 k-points, light settings) to 20 s (605 k-points) on 4 vCPUs (AMD EPYC), summing to 2.0 min.", "r²SCAN single point, 4 runs (16 atoms, 128 k-points, spin-polarised, light settings): 14 to 24 s each on 16 vCPUs (AMD EPYC), summing to 74 s.", "r²SCAN relaxation (8 atoms, 243 k-points, 5 steps): 23 s on 4 vCPUs (AMD EPYC).", "r²SCAN single point with band energies (8 atoms, 300 k-points, bands at 191 k-points): 13 s on 16 vCPUs (AMD EPYC).", "r²SCAN single point with density of states (8 atoms, 144 k-points, 1,152-point k-mesh for the density of states): 23 s on 4 vCPUs (AMD EPYC).", "r²SCAN+SOC single point with density of states (8 atoms, 144 k-points, 1,152-point k-mesh for the density of states): 22 s on 16 vCPUs (AMD EPYC).", "Together these used 41 vCPU-minutes."]}}